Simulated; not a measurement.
{"formula": "BiScO3", "space_group": "R3c", "property": "surface energy and band edges", "of": {"face": "(1 0 -1 0)", "terminations": ["O, with BiSc at 0.50 Å beneath it as cut", "O, with O at 0.25 Å and BiSc at 0.38 Å beneath it as cut"]}, "method": {"name": "r²SCAN on a slab, with HSE06 for the band edges that are marked so", "program": "dft", "known_error": "In our tests on ten faces, ionisation energies were on average 0.4 eV off in HSE06 and 0.8 in r²SCAN, and up to 1.1 and 1.7 too low (MgO), and seven faces' affinities 0.3 and 0.4 eV off on average, and up to 0.9 and 1.2; the surface energy is untested."}, "notes": ["Those differ slightly, which adds to the error of any difference between the runs, and can by itself fail a check.", "The cut breaks 9.6 Bi–O (2.26 to 2.56 Å) and 9.6 Sc–O (2.05 to 2.19 Å) bonds per nm², for the two new faces together.", "The slab's two sides differ, so its energy and stress are their means, and any pair of numbers is in the order of the terminations.", "The slab is bare and stoichiometric. A learned potential (PET-OMat) chose its cut and starting positions, from which r²SCAN relaxed it, with its middle held. A reconstruction may have been missed.", "The remaining notes are on the crystal's structure and ground state.", "With spin–orbit coupling a gap in r²SCAN is usually too narrow, so it needn't be nearer the real one than the gap without."], "caution": "Some of these results are doubtful; see the notes after them.", "values": {"mean_surface_energy_J_per_m2": 0.98, "ionisation_energy_eV": [5.94, 6.0], "electron_affinity_eV": [2.34, 2.4], "ionisation_energy_hse06_eV": [6.42, 6.49], "electron_affinity_hse06_eV": [2.13, 2.2], "mean_tensile_surface_stress_averaged_over_directions_N_per_m": 1.2, "outer_atoms_move_out_from_slab_middle_A": [{"O": 0.14}, {"O": 0.22}]}, "structure": {"cell": {"a": 5.756, "c": 14.423}, "sites": [["Bi", "6a", 0, 0, 0], ["Sc", "6a", 0, 0, 0.2148], ["O", "18b", 0.1013, 0.359, 0.2772]], "relaxed_in": "r²SCAN", "starting_structure": "a calculated one from the Materials Project", "slab": {"atoms": 110, "thickness_A": 18.3, "surface_cell": {"a": 5.76, "b": 14.42, "gamma": 90.0}}}, "ground_state": {"method": "r²SCAN", "program": "dft", "energy_above_hull_meV_per_atom": 27, "magnetic_order": "none"}, "notes_on_the_results": {"notes": ["Relaxing forms new Bi–O bonds of 2.04 Å in place of severed ones.", "It moves O atoms by up to 1.5 Å, so the values are of a face that has rearranged, and may no longer end as it was cut.", "The values leave out spin–orbit coupling, which takes the crystal's gap from 3.60 to 3.14 eV, and can move both band edges.", "The remaining notes are on the crystal's structure and ground state.", "Without spin–orbit coupling, a wide gap in r²SCAN of an oxide of Bi is typically within about 10% of the measured edge of absorption."]}, "run_times": {"this_property": ["The learned potential PET-OMat, first guess at the structure, which DFT may not use (10 atoms): 10 s on 4 vCPUs (AMD EPYC).", "The learned potential PET-OMat, screening and relaxations of candidate slabs, 5 runs (at most 128 atoms): from 58 s (1 face) to 7.4 min (14 faces) on 16 vCPUs (AMD EPYC), summing to 14 min.", "r²SCAN single point (50 atoms, 16 k-points, cell with vacuum): 97 s on 16 vCPUs (AMD EPYC).", "r²SCAN single point, 5 runs: from 9 s (10 atoms, 96 k-points) to 56 s (40 atoms, 12 k-points, cell with vacuum) on 4 vCPUs, summing to 1.9 min.", "r²SCAN single point (70 atoms, 8 k-points, cell with vacuum): 46 s on 16 vCPUs (Intel Xeon).", "r²SCAN single point, 13 runs: from 17 s (40 atoms, 12 k-points, cell with vacuum) to 4.4 min (80 atoms, 60 k-points, cell with vacuum) on 16 vCPUs (AMD EPYC), summing to 14 min.", "r²SCAN single point, 2 runs: 10 s (10 atoms, 80 k-points) and 23 s (40 atoms, 6 k-points, cell with vacuum) on 4 vCPUs (AMD EPYC).", "r²SCAN relaxation in a fixed cell (40 atoms, 6 k-points, cell with vacuum, 10 steps): 3.4 min on 4 vCPUs (Intel Xeon Platinum 8259CL).", "r²SCAN relaxation in a fixed cell (70 atoms, 6 k-points, cell with vacuum, 7 steps): 50 s on 16 vCPUs (AMD EPYC).", "r²SCAN relaxation in a fixed cell, 3 runs (6 k-points, cell with vacuum): from 19 s (40 atoms, 7 steps) to 2.4 min (110 atoms, 8 steps) on 16 vCPUs (AMD EPYC), summing to 3.2 min.", "r²SCAN single point with band energies, 2 runs (cell with vacuum): 1.7 min (60 atoms, 12 k-points, bands at 29 k-points) and 3.1 min (110 atoms, 8 k-points, bands at 18 k-points) on 16 vCPUs (AMD EPYC).", "r²SCAN single point with band energies, 2 runs (10 atoms, bands at 1 k-point): 6 s (50 k-points) and 6 s (4×4×4 k-mesh) on 4 vCPUs (AMD EPYC).", "HSE06 single point with band energies (10 atoms, 50 k-points, bands at 4 k-points): 17 s on 16 vCPUs (AMD EPYC).", "HSE06 single point, 2 runs (cell with vacuum): 63 s (40 atoms, 6 k-points) and 1.9 min (70 atoms, 3 k-points) on 16 vCPUs (AMD EPYC).", "Together these used 12 vCPU-hours.", "These runs were for 6 cuts of its faces together."]}}